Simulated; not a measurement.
{"formula": "Mg(AsF6)2", "space_group": "P-1", "property": "Seebeck coefficient against doping and temperature", "of": {"carriers": "electrons"}, "method": {"name": "Boltzmann equation at a constant relaxation time, on HSE06's bands with spin–orbit coupling, as our own script fitted them to its levels and r²SCAN's", "program": "The DFT code and BoltzTraP2 26.3.1", "known_error": "In our only tests with gaps over 1 eV in r²SCAN, on three oxides and TiCoSb, whose gaps reach 2.2 eV, it fell short of all 14 measured coefficients, typically by a third."}, "notes": ["BoltzTraP2 interpolated the bands from 200 k-points that symmetry leaves distinct, and misses further points near the edges by about 1 meV.", "Each mass is that of one parabolic band with as many electrons and the same conductivity or Seebeck coefficient.", "The values without an axis are for grains of all orientations side by side. In so low a symmetry the axes are the conductivity's principal ones, which are found anew at each doping and temperature.", "While one sign of carrier conducts, the coefficient depends on how the relaxation time changes with energy, and not on its length. The second set of values has scattering in proportion to the density of states, which in doped crystals missed measurements by more, nearly always falling short, and sometimes had the wrong sign.", "The highest power factor is sought among the dopings of 10¹⁷ to 10²¹ per cm³ that give the coefficient the carriers' own sign, and leave the Fermi level within 0.5 eV of the gap.", "Doping only moves the Fermi level in the static crystal's bands, which is crude at 10²¹ per cm³. Phonon drag and polarons are left out, and whether the crystal can be so doped or so heated isn't calculated.", "The remaining notes are on the crystal's structure and ground state.", "The gap of a halide in r²SCAN+rVV10 is typically 25 to 35% too narrow, by our tests."], "structure": {"cell": {"a": 4.818, "b": 5.165, "c": 8.346, "alpha": 74.37, "beta": 89.49, "gamma": 62.41}, "sites": [["Mg", "1a", 0, 0, 0], ["As", "2i", 0.2638, 0.5054, 0.7395], ["F", "2i", 0.0197, 0.2743, 0.427], ["F", "2i", 0.0168, 0.7229, 0.8689], ["F", "2i", 0.0825, 0.2668, 0.8056], ["F", "2i", 0.4407, 0.7292, 0.7091], ["F", "2i", 0.4651, 0.7361, 0.0679], ["F", "2i", 0.4865, 0.7393, 0.3595]], "relaxed_in": "r²SCAN+rVV10", "starting_structure": "a guess, made by putting other elements into another crystal's structure, and relaxing or resizing it with learned potentials"}, "values": {"net_doping_per_cm3": [1e+18, 1e+19, 1e+20, 1e+21], "seebeck_coefficient_microvolt_per_K": {"300 K": [-476, -281, -112, -25], "600 K": [-567, -370, -183, -50], "900 K": [-620, -422, -230, -73]}, "seebeck_coefficient_with_scattering_by_density_of_states_microvolt_per_K": {"300 K": [-425, -233, -76, -2], "600 K": [-514, -318, -136, -16], "900 K": [-565, -367, -177, -30]}, "seebeck_coefficient_by_axis_microvolt_per_K": {"best conducting": {"300 K": [-477, -282, -112, -31], "600 K": [-570, -372, -186, -59], "900 K": [-625, -428, -236, -84]}, "second": {"300 K": [-476, -281, -112, -30], "600 K": [-568, -371, -185, -57], "900 K": [-624, -426, -234, -81]}, "third": {"300 K": [-475, -280, -110, -10], "600 K": [-563, -366, -178, -23], "900 K": [-609, -411, -217, -40]}}, "conductivity_over_relaxation_time_1e18_per_ohm_m_s": {"300 K": [0.031, 0.31, 3.0, 23], "600 K": [0.029, 0.29, 2.8, 22], "900 K": [0.027, 0.27, 2.7, 21]}, "conductivity_over_relaxation_time_by_axis_1e18_per_ohm_m_s": {"best conducting": {"300 K": [0.035, 0.35, 3.4, 28], "600 K": [0.033, 0.33, 3.3, 27], "900 K": [0.032, 0.32, 3.1, 26]}, "second": {"300 K": [0.03, 0.3, 2.9, 23], "600 K": [0.029, 0.29, 2.8, 23], "900 K": [0.027, 0.27, 2.6, 22]}, "third": {"300 K": [0.028, 0.28, 2.7, 17], "600 K": [0.026, 0.26, 2.5, 16], "900 K": [0.023, 0.23, 2.2, 14]}}, "fermi_level_above_the_conduction_band_bottom_eV": {"300 K": [-0.08, -0.02, 0.08, 0.35], "600 K": [-0.21, -0.09, 0.05, 0.35], "900 K": [-0.37, -0.19, 0.01, 0.33]}, "conductivity_mass_in_electron_masses": {"300 K": [0.9, 0.91, 0.94, 1.2], "600 K": [0.96, 0.96, 0.99, 1.3], "900 K": [1.0, 1.0, 1.1, 1.4]}, "seebeck_mass_in_electron_masses": {"300 K": [0.87, 0.88, 0.88, 0.84], "600 K": [0.89, 0.89, 0.89, 0.84], "900 K": [0.89, 0.89, 0.89, 0.84]}, "highest_power_factor_over_relaxation_time_1e10_W_per_m_K2_s": {"300 K": 3.8, "600 K": 10, "900 K": 16}, "doping_at_that_power_factor_per_cm3": {"300 K": 7e+19, "600 K": 2e+20, "900 K": 3e+20}, "seebeck_coefficient_at_that_power_factor_microvolt_per_K": {"300 K": -135, "600 K": -140, "900 K": -155}, "gap_of_these_bands_eV": 7.73}, "ground_state": {"method": "r²SCAN+rVV10", "program": "dft", "energy_above_hull_meV_per_atom": 0, "magnetic_order": "none"}, "notes_on_the_results": {"notes": ["The bands are r²SCAN's, corrected by a fit to HSE06's own levels at 44 k-points. Near the edges the fit misses a point that is left out of it by about 3 meV, on average.", "The bands have a gap of 7.73 eV, against a gap of 6.13 eV in r²SCAN with spin–orbit coupling.", "Within 0.3 eV of their bottom, the conduction bands have minima at Γ (one valley)."]}, "run_times": {"this_property": ["r²SCAN single point (15 atoms, 60 k-points): 10 s on 4 vCPUs (AMD EPYC).", "r²SCAN single point (15 atoms, 224 k-points): 8 s on 16 vCPUs (AMD EPYC).", "r²SCAN single point with band energies (15 atoms, 60 k-points, bands at 193 k-points): 15 s on 16 vCPUs (AMD EPYC).", "r²SCAN single point with band energies (15 atoms, 60 k-points, bands at 22 k-points): 10 s on 4 vCPUs (AMD EPYC).", "r²SCAN+SOC single point with band energies, 4 runs (15 atoms, 60 k-points): from 12 s (bands at 14 k-points) to 36 s (bands at 114 k-points) on 16 vCPUs (AMD EPYC), summing to 88 s.", "Gaussian-process model of a hybrid's correction to the bands, 3 runs: 2 to 3 s each on 4 vCPUs (AMD EPYC), summing to 7 s.", "HSE06+SOC single point with band energies, 2 runs (15 atoms, 24 k-points, light settings): 67 s (bands at 18 k-points) and 68 s (bands at 12 k-points) on 16 vCPUs (AMD EPYC).", "BoltzTraP2, band interpolation and Boltzmann transport (15 atoms, 18 bands, 200 irreducible k-points): 9 s on 4 vCPUs (AMD EPYC).", "BoltzTraP2, band interpolation and search for valleys (15 atoms, 18 bands, 200 irreducible k-points): 2 s on 4 vCPUs (AMD EPYC).", "Together these used 68 vCPU-minutes."]}}